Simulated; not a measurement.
{"formula": "TiFePt6", "space_group": "P4/mmm", "property": "altermagnetism and spin splitting", "method": {"name": "r²SCAN", "program": "dft", "known_error": "Its classing of a given order agreed with a second analysis for all 137 antiferromagnets in our tests, so it is as sure as the calculated order and structure."}, "notes": ["In the calculated order, spins are opposed in half of the Fe–Fe pairs at 3.90 Å and in all at 5.52 Å. The real crystal's pattern can be another.", "The values leave out spin–orbit coupling.", "The remaining notes are on the crystal's structure and ground state.", "r²SCAN can give a metal moments that are too large, or that the real one lacks, and can choose the wrong order."], "structure": {"cell": {"a": 3.9, "c": 7.81}, "sites": [["Ti", "1a", 0, 0, 0], ["Fe", "1b", 0, 0, 0.5], ["Pt", "1c", 0.5, 0.5, 0], ["Pt", "1d", 0.5, 0.5, 0.5], ["Pt", "4i", 0, 0.5, 0.2487]], "relaxed_in": "r²SCAN", "starting_structure": "a calculated one from the Alexandria database"}, "values": {"is_altermagnet": false, "largest_spin_moment_within_a_sphere_μB": 3.64}, "ground_state": {"method": "r²SCAN", "program": "dft", "energy_above_hull_meV_per_atom": 0, "magnetic_order": "antiferromagnetic"}, "notes_on_the_results": {"notes": ["It isn't an altermagnet, since a translation takes one spin's atoms to the other's, which makes the two spins' bands the same at every k-point. None of the orders that were searched is one."]}}